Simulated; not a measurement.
{"series": "Core levels after adsorption of AcOH on Si(100)", "what_changes": "how the surface is ended", "about": "These values are gathered from the members' own records, and the series may have further members that aren't given here. A pair of members is compared in the methods that have both. The methods disagree on it if two put it in opposite orders, each by more than any stated margin, and it's otherwise too close to tell if one is within that margin. Signs are counted likewise. A percentage is null where the mean size is within the margin. Agreement between methods doesn't show that they're right.", "quantities": [{"quantity": "O 1s binding energy from the clean face's vacuum level, in eV", "methods_and_checks": ["Plane-wave PAW DFT in VASP 6.6.1, as the difference of total energies with and without a core hole, corrected on a surface for the hole's periodic images. Each functional takes the same structure, which r²SCAN+rVV10 in our DFT code relaxed, mostly from a learned potential's proposal. Each element's binding energies are tied to one measured line, so the functionals' agreement on their size shows little, and it's their changes between members that test them. The runs have a frozen core, and on our test molecules r²SCAN's 2p shifts of Al, Si, P and S were on average 6 to 7% larger than all-electron PySCF's, by up to 0.6 eV, and some metals' were off by as large a share or more. A small shift whose initial- and final-state parts nearly cancel can be off by a larger one. A member with unlike atoms of an element gives the sort that its note names. Unless the quantity names an element, that atom can be of another element from one member to the next, as the one that binds comes first. Outside metals each face has its own zero, its vacuum level, so a change of binding energy between faces includes that of their potentials, and spectra wouldn't show it as it stands. Members can differ in their site and coverage, and their own records have the known errors."], "members": [{"member": "bare Si(100), with buckled dimers (p(2×2))", "note": "1s of O in AcOH, bonded to C, and to Si of the surface", "r²SCAN": 536.12, "HSE06": 536.04, "PBEsol": 536.22}, {"member": "Si(100)-(2×1), with one OH and one H on each dimer, and every OH on the same side of the row", "note": "1s of O in AcOH (which has no bond to the surface), bonded to C", "r²SCAN": 536.64, "HSE06": 536.63, "PBEsol": 536.65}], "agreement": {"margin": 0.1, "all methods": {"on_each_member's_sign": {"agree": 2, "disagree": 0}, "on_each_pair's_order": {"agree": 1, "disagree": 0}}, "HSE06 against r²SCAN": {"on_each_member's_sign": {"agree": 2, "disagree": 0}, "on_each_pair's_order": {"agree": 1, "disagree": 0}, "mean_difference": -0.045, "mean_absolute_difference_as_percent_of_the_mean_size": 0.0, "mean_absolute_difference_in_changes_between_members_as_percent_of_their_mean_size": 13.5}, "PBEsol against r²SCAN": {"on_each_member's_sign": {"agree": 2, "disagree": 0}, "on_each_pair's_order": {"agree": 1, "disagree": 0}, "mean_difference": 0.055, "mean_absolute_difference_as_percent_of_the_mean_size": 0.0, "mean_absolute_difference_in_changes_between_members_as_percent_of_their_mean_size": 17.3}}}, {"quantity": "shift from free AcOH's O bonded to C, in eV", "methods_and_checks": ["Plane-wave PAW DFT in VASP 6.6.1, as the difference of total energies with and without a core hole, corrected on a surface for the hole's periodic images. Each functional takes the same structure, which r²SCAN+rVV10 in our DFT code relaxed, mostly from a learned potential's proposal. Each element's binding energies are tied to one measured line, so the functionals' agreement on their size shows little, and it's their changes between members that test them. The runs have a frozen core, and on our test molecules r²SCAN's 2p shifts of Al, Si, P and S were on average 6 to 7% larger than all-electron PySCF's, by up to 0.6 eV, and some metals' were off by as large a share or more. A small shift whose initial- and final-state parts nearly cancel can be off by a larger one. A member with unlike atoms of an element gives the sort that its note names. Unless the quantity names an element, that atom can be of another element from one member to the next, as the one that binds comes first. Outside metals each face has its own zero, its vacuum level, so a change of binding energy between faces includes that of their potentials, and spectra wouldn't show it as it stands. Members can differ in their site and coverage, and their own records have the known errors."], "members": [{"member": "bare Si(100), with buckled dimers (p(2×2))", "note": "1s of O in AcOH, bonded to C, and to Si of the surface; counted from free AcOH's O bonded to C", "HSE06": -2.16, "PBEsol": -2.04}, {"member": "Si(100)-(2×1), with one OH and one H on each dimer, and every OH on the same side of the row", "note": "1s of O in AcOH (which has no bond to the surface), bonded to C; counted from free AcOH's O bonded to C", "r²SCAN": -1.55, "HSE06": -1.57, "PBEsol": -1.61}]}, {"quantity": "C 1s binding energy from the clean face's vacuum level, in eV", "methods_and_checks": ["Plane-wave PAW DFT in VASP 6.6.1, as the difference of total energies with and without a core hole, corrected on a surface for the hole's periodic images. Each functional takes the same structure, which r²SCAN+rVV10 in our DFT code relaxed, mostly from a learned potential's proposal. Each element's binding energies are tied to one measured line, so the functionals' agreement on their size shows little, and it's their changes between members that test them. The runs have a frozen core, and on our test molecules r²SCAN's 2p shifts of Al, Si, P and S were on average 6 to 7% larger than all-electron PySCF's, by up to 0.6 eV, and some metals' were off by as large a share or more. A small shift whose initial- and final-state parts nearly cancel can be off by a larger one. A member with unlike atoms of an element gives the sort that its note names. Unless the quantity names an element, that atom can be of another element from one member to the next, as the one that binds comes first. Outside metals each face has its own zero, its vacuum level, so a change of binding energy between faces includes that of their potentials, and spectra wouldn't show it as it stands. Members can differ in their site and coverage, and their own records have the known errors."], "members": [{"member": "bare Si(100), with buckled dimers (p(2×2))", "note": "1s of C in AcOH, bonded to 2 O and C, and to Si of the surface", "r²SCAN": 291.69, "HSE06": 291.72, "PBEsol": 291.73}, {"member": "Si(100)-(2×1), with one OH and one H on each dimer, and every OH on the same side of the row", "note": "1s of C in AcOH (which has no bond to the surface), bonded to 2 O and C; its own record has a doubt. Its energy was slow to settle, probably as electrons drifted into a level that the hole pulls down, so every functional's value may include some or all of that transfer.", "r²SCAN": 292.92, "HSE06": 293.26, "PBEsol": 292.83}], "agreement": {"margin": 0.1, "all methods": {"on_each_member's_sign": {"agree": 2, "disagree": 0}, "on_each_pair's_order": {"agree": 1, "disagree": 0}}, "HSE06 against r²SCAN": {"on_each_member's_sign": {"agree": 2, "disagree": 0}, "on_each_pair's_order": {"agree": 1, "disagree": 0}, "mean_difference": 0.185, "mean_absolute_difference_as_percent_of_the_mean_size": 0.1, "mean_absolute_difference_in_changes_between_members_as_percent_of_their_mean_size": 25.2}, "PBEsol against r²SCAN": {"on_each_member's_sign": {"agree": 2, "disagree": 0}, "on_each_pair's_order": {"agree": 1, "disagree": 0}, "mean_difference": -0.025, "mean_absolute_difference_as_percent_of_the_mean_size": 0.0, "mean_absolute_difference_in_changes_between_members_as_percent_of_their_mean_size": 10.6}}}, {"quantity": "shift from free AcOH's C bonded to 2 O and C, in eV", "methods_and_checks": ["Plane-wave PAW DFT in VASP 6.6.1, as the difference of total energies with and without a core hole, corrected on a surface for the hole's periodic images. Each functional takes the same structure, which r²SCAN+rVV10 in our DFT code relaxed, mostly from a learned potential's proposal. Each element's binding energies are tied to one measured line, so the functionals' agreement on their size shows little, and it's their changes between members that test them. The runs have a frozen core, and on our test molecules r²SCAN's 2p shifts of Al, Si, P and S were on average 6 to 7% larger than all-electron PySCF's, by up to 0.6 eV, and some metals' were off by as large a share or more. A small shift whose initial- and final-state parts nearly cancel can be off by a larger one. A member with unlike atoms of an element gives the sort that its note names. Unless the quantity names an element, that atom can be of another element from one member to the next, as the one that binds comes first. Outside metals each face has its own zero, its vacuum level, so a change of binding energy between faces includes that of their potentials, and spectra wouldn't show it as it stands. Members can differ in their site and coverage, and their own records have the known errors."], "members": [{"member": "bare Si(100), with buckled dimers (p(2×2))", "note": "1s of C in AcOH, bonded to 2 O and C, and to Si of the surface; counted from free AcOH's C bonded to 2 O and C", "r²SCAN": -3.57, "HSE06": -3.75, "PBEsol": -3.43}, {"member": "Si(100)-(2×1), with one OH and one H on each dimer, and every OH on the same side of the row", "note": "1s of C in AcOH (which has no bond to the surface), bonded to 2 O and C; counted from free AcOH's C bonded to 2 O and C; its own record has a doubt. Its energy was slow to settle, probably as electrons drifted into a level that the hole pulls down, so every functional's value may include some or all of that transfer.", "r²SCAN": -2.34, "HSE06": -2.22, "PBEsol": -2.34}], "agreement": {"margin": 0.1, "all methods": {"on_each_member's_sign": {"agree": 2, "disagree": 0}, "on_each_pair's_order": {"agree": 1, "disagree": 0}}, "HSE06 against r²SCAN": {"on_each_member's_sign": {"agree": 2, "disagree": 0}, "on_each_pair's_order": {"agree": 1, "disagree": 0}, "mean_difference": -0.03, "mean_absolute_difference_as_percent_of_the_mean_size": 5.1, "mean_absolute_difference_in_changes_between_members_as_percent_of_their_mean_size": 24.4}, "PBEsol against r²SCAN": {"on_each_member's_sign": {"agree": 2, "disagree": 0}, "on_each_pair's_order": {"agree": 1, "disagree": 0}, "mean_difference": 0.07, "mean_absolute_difference_as_percent_of_the_mean_size": 2.4, "mean_absolute_difference_in_changes_between_members_as_percent_of_their_mean_size": 11.4}}}, {"quantity": "shift from free AcOH's O bonded to H and C, in eV", "methods_and_checks": ["Plane-wave PAW DFT in VASP 6.6.1, as the difference of total energies with and without a core hole, corrected on a surface for the hole's periodic images. Each functional takes the same structure, which r²SCAN+rVV10 in our DFT code relaxed, mostly from a learned potential's proposal. Each element's binding energies are tied to one measured line, so the functionals' agreement on their size shows little, and it's their changes between members that test them. The runs have a frozen core, and on our test molecules r²SCAN's 2p shifts of Al, Si, P and S were on average 6 to 7% larger than all-electron PySCF's, by up to 0.6 eV, and some metals' were off by as large a share or more. A small shift whose initial- and final-state parts nearly cancel can be off by a larger one. A member with unlike atoms of an element gives the sort that its note names. Unless the quantity names an element, that atom can be of another element from one member to the next, as the one that binds comes first. Outside metals each face has its own zero, its vacuum level, so a change of binding energy between faces includes that of their potentials, and spectra wouldn't show it as it stands. Members can differ in their site and coverage, and their own records have the known errors."], "members": [{"member": "bare Si(100), with buckled dimers (p(2×2))", "note": "1s of O in AcOH, bonded to H and C; counted from free AcOH's O bonded to H and C", "r²SCAN": -2.94, "HSE06": -3.03, "PBEsol": -2.94}, {"member": "Si(100)-(2×1), with one OH and one H on each dimer, and every OH on the same side of the row", "note": "1s of O in AcOH (which has no bond to the surface), bonded to H and C; counted from free AcOH's O bonded to H and C", "r²SCAN": -2.04, "HSE06": -2.04, "PBEsol": -2.1}], "agreement": {"margin": 0.1, "all methods": {"on_each_member's_sign": {"agree": 2, "disagree": 0}, "on_each_pair's_order": {"agree": 1, "disagree": 0}}, "HSE06 against r²SCAN": {"on_each_member's_sign": {"agree": 2, "disagree": 0}, "on_each_pair's_order": {"agree": 1, "disagree": 0}, "mean_difference": -0.045, "mean_absolute_difference_as_percent_of_the_mean_size": 1.8, "mean_absolute_difference_in_changes_between_members_as_percent_of_their_mean_size": 10.0}, "PBEsol against r²SCAN": {"on_each_member's_sign": {"agree": 2, "disagree": 0}, "on_each_pair's_order": {"agree": 1, "disagree": 0}, "mean_difference": -0.03, "mean_absolute_difference_as_percent_of_the_mean_size": 1.2, "mean_absolute_difference_in_changes_between_members_as_percent_of_their_mean_size": 6.7}}}, {"quantity": "shift from free AcOH's C bonded to 3 H and C, in eV", "methods_and_checks": ["Plane-wave PAW DFT in VASP 6.6.1, as the difference of total energies with and without a core hole, corrected on a surface for the hole's periodic images. Each functional takes the same structure, which r²SCAN+rVV10 in our DFT code relaxed, mostly from a learned potential's proposal. Each element's binding energies are tied to one measured line, so the functionals' agreement on their size shows little, and it's their changes between members that test them. The runs have a frozen core, and on our test molecules r²SCAN's 2p shifts of Al, Si, P and S were on average 6 to 7% larger than all-electron PySCF's, by up to 0.6 eV, and some metals' were off by as large a share or more. A small shift whose initial- and final-state parts nearly cancel can be off by a larger one. A member with unlike atoms of an element gives the sort that its note names. Unless the quantity names an element, that atom can be of another element from one member to the next, as the one that binds comes first. Outside metals each face has its own zero, its vacuum level, so a change of binding energy between faces includes that of their potentials, and spectra wouldn't show it as it stands. Members can differ in their site and coverage, and their own records have the known errors."], "members": [{"member": "bare Si(100), with buckled dimers (p(2×2))", "note": "1s of C in AcOH, bonded to 3 H and C; counted from free AcOH's C bonded to 3 H and C", "r²SCAN": -2.13, "HSE06": -2.21, "PBEsol": -2.13}, {"member": "Si(100)-(2×1), with one OH and one H on each dimer, and every OH on the same side of the row", "note": "1s of C in AcOH (which has no bond to the surface), bonded to 3 H and C; counted from free AcOH's C bonded to 3 H and C", "r²SCAN": -1.38, "HSE06": -1.35, "PBEsol": -1.43}], "agreement": {"margin": 0.1, "all methods": {"on_each_member's_sign": {"agree": 2, "disagree": 0}, "on_each_pair's_order": {"agree": 1, "disagree": 0}}, "HSE06 against r²SCAN": {"on_each_member's_sign": {"agree": 2, "disagree": 0}, "on_each_pair's_order": {"agree": 1, "disagree": 0}, "mean_difference": -0.025, "mean_absolute_difference_as_percent_of_the_mean_size": 3.1, "mean_absolute_difference_in_changes_between_members_as_percent_of_their_mean_size": 14.7}, "PBEsol against r²SCAN": {"on_each_member's_sign": {"agree": 2, "disagree": 0}, "on_each_pair's_order": {"agree": 1, "disagree": 0}, "mean_difference": -0.025, "mean_absolute_difference_as_percent_of_the_mean_size": 1.4, "mean_absolute_difference_in_changes_between_members_as_percent_of_their_mean_size": 6.7}}}]}